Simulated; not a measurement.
{"formula": "V4GaC2S", "space_group": "P-6m2", "property": "optical response and colour of a metal", "method": {"name": "r²SCAN", "program": "dft", "known_error": "In our tests on 21 metals, its reflectance near 633 nm missed the measured one by 4 percentage points in the median, but by 19 to 28 in copper, TiN and AuAl₂, and in an earlier test by 38 in VN."}, "notes": ["The spectrum is that of independent particles, without local fields or spin–orbit coupling. The free electrons' damping isn't calculated, but taken as 0.1 eV. The transitions between bands are smeared by 0.1 eV, and their lifetimes, which would smooth peaks and dips, are left out.", "A reflectance is a flat surface's at normal incidence, and the colour is that of its mirror reflection in daylight. They and ε are means over polarisations. The film is free-standing and has that mean ε, and the sunlight is AM1.5G. The sphere is far smaller than the wavelength, and a value for a range is a mean over photon energy. The dip is the lowest clear local minimum from 390 to 750 nm, and its place is only rough.", "The lowest plasmon is taken as the first energy at which ε₁ rises through zero with an ε₂ under 2, or under 5 if that zero is sharp. The strongest peak of energy loss can lie far higher. Over 8 eV ε₁ often grazes zero, so the plasmon can be many eV wide, and another zero could have counted. Its energy hasn't been tested against measurement."], "values": {"unscreened_plasma_energy_of_free_electrons_eV": 3.74, "least_unscreened_plasma_energy_over_polarisations_eV": 1.78, "polarisation_of_plasmon_and_onset": "across c", "lowest_plasmon_eV": 22.19, "interband_onset_eV": null, "reflectance_percent": {"450 nm": 48, "550 nm": 52, "633 nm": 49, "650 nm": 48}, "permittivity_at_633_nm": {"ε1": 5.3, "ε2": 17}, "dip_in_reflectance": {"wavelength_nm": 660, "reflectance_percent": 48}, "interband_ε2": {"0.5 eV": 78, "0.75 eV": 51, "1 eV": 48, "1.25 eV": 29, "1.5 eV": 22, "2 eV": 18, "3 eV": 14, "5 eV": 14}, "colour_CIELAB": {"L*": 77, "a*": -2, "b*": 3, "C*": 4}, "sunlight_absorbed_by_an_opaque_piece_percent": 43, "daylight_through_a_10_nm_film_percent": 23, "width_of_hyperbolic_range_eV": 0.05, "absorption_of_a_small_sphere_in_water_um2_per_um3": {"400 to 700 nm": 14, "700 to 1350 nm": 5.9}, "mean_interband_ε2_from_800_to_2500_nm": 44}, "structure": {"cell": {"a": 3.018, "c": 11.665}, "sites": [["V", "2g", 0, 0, 0.359], ["V", "2h", "1/3", "2/3", 0.1778], ["Ga", "1a", 0, 0, 0], ["C", "2i", "2/3", "1/3", 0.2643], ["S", "1d", "1/3", "2/3", 0.5]], "relaxed_in": "r²SCAN", "starting_structure": "a calculated one from the Open Quantum Materials Database"}, "ground_state": {"method": "r²SCAN", "program": "dft", "energy_above_hull_meV_per_atom": 73, "magnetic_order": "none"}, "notes_on_the_results": {"notes": ["The free electrons' plasma energy is 3.74 eV (4.4 across c and 1.8 along c). The plasmon is given for light polarised across c, where the crystal conducts best. That polarisation's ε₁ first rises through zero at 1.46 eV, but with an ε₂ of 18 that is too damped to count as a plasmon. The lowest zero that is sharp, or has little loss, is the plasmon at 22.19 eV.", "Up to 8 eV, the mean ε₂ of the transitions between bands has local peaks of 77 at 0.5 eV, 21 at 2.2 eV, 13 at 4.4 eV and 16 at 5.6 eV. For light polarised across c, the ε₂ of the transitions between bands is already over 1 at 0.3 eV, the lowest energy that is looked at, so no onset is given. A clear window, in which it stays under 1 just above the plasmon, is looked for only where the plasmon lies under 5 eV.", "At 633 nm, by axis, ε is 10 + 16i across c and −5.1 + 19i along c. Depending on the polarisation, it reflects 45% across c and 58% along c, a contrast of 14 points by the unrounded values.", "Between 0.5 and 5 eV, a small sphere of it in water absorbs with its most prominent peak at 4.64 eV, where its cross-section for each volume is 39 μm² per μm³ and ε is 1.0 + 10i for the polarisation that absorbs most. The sphere's plasmon needs ε₁ near −3.5 and a small ε₂.", "From 0.3 eV, the lowest energy that is looked at, to 0.35 eV the crystal is hyperbolic: ε₁ is negative for one polarisation and positive for another, and in both larger in size than ε₂. The loss matters least at 0.30 eV, where ε is −159 + 101i across c and 115 + 96i along c. Its upper end is set by the positive ε₁, and just beyond it ε is 112 + 114i along c."]}, "run_times": {"this_property": ["r²SCAN single point with independent-particle optics (8 atoms, 784 k-points, 94 bands, k·p interpolation between the k-points): 48 s on 4 vCPUs (AMD EPYC)."]}}